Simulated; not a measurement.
{"formula": "Ba2Pd5Pt5", "space_group": "Pmmm", "property": "orbital make-up of the electronic states", "method": {"name": "r²SCAN, with Löwdin's projections of the states", "program": "our DFT code", "known_error": "In our tests on 61 crystals, our DFT code and VASP agreed within 0.05 eV on a centre and 1 point on a share nine times in ten, but another choice of orbitals often changes a share by 10 to 60% of itself, and typically moves a centre by 0.1 eV, or by 0.3 for an early metal's d and 0.7 for a metal's p."}, "notes": ["Our DFT code projects the states on free atoms' orbitals, made orthogonal by Löwdin's method, and our own script averages over energy, so counts and shares are approximate.", "A shell's centre is the mean energy of the middle 80% of its filled states, over all its element's atoms, and its marks are the means around their 10% and 90% points. Its count includes its share of the bonds, so a formally empty shell has one too.", "Energies are from the Fermi level, and states are counted down to −12 eV, or −17 for Ba 5p. A shell may have gaps between its marks, so its centre is a mean and needn't be a level. Weight in a distant band can pull a mark far out, and the centre too.", "Densities of states are of both spins, and are converged to about 5%, except beside narrow peaks and in dips. Those at the Fermi level are averaged over about 0.1 eV, so beside a steep edge they take in its tail.", "The rest of the states lies in shells that aren't named, such as most elements' outer s, or in no orbital, as between the atoms. Most metals' empty p shells aren't projected on, so their neighbours' counts and shares take in part of that weight.", "The empty d shell of Ba is projected on for the shares, and not for the counts.", "The d shell of Ba is wide enough to take in part of the neighbours' states, so its weight at the Fermi level can be too high.", "These states are calculated without spin–orbit coupling, which would split Ba 5p and Pt 5d."], "structure": {"cell": {"a": 4.392, "b": 5.488, "c": 9.557}, "sites": [["Ba", "1a", 0, 0, 0], ["Ba", "1g", 0, 0.5, 0.5], ["Pd", "1d", 0.5, 0, 0.5], ["Pd", "2q", 0, 0, 0.3312], ["Pd", "2r", 0, 0.5, 0.1671], ["Pt", "1f", 0.5, 0.5, 0], ["Pt", "4v", 0.5, 0.2487, 0.2474]], "relaxed_in": "r²SCAN", "starting_structure": "a calculated one from the Alexandria database"}, "values": {"filled_shells": {"Ba 5p": {"electrons_per_atom": 6.0, "centre_eV": -12.64, "lower_mark_eV": -12.8, "upper_mark_eV": -11.1}, "Pd 4d": {"electrons_per_atom": 9.3, "centre_eV": -2.54, "lower_mark_eV": -4.6, "upper_mark_eV": -0.9}, "Pt 5d": {"electrons_per_atom": 9.0, "centre_eV": -2.88, "lower_mark_eV": -4.9, "upper_mark_eV": -0.9}}, "states_at_the_fermi_level_per_eV_per_atom": 0.66, "mean_states_per_eV_per_atom_in_ranges_from_the_fermi_level": {"−1.5 to 0 eV": 1.43, "−0.3 to 0 eV": 0.69, "0 to 0.3 eV": 0.72, "0 to 1.5 eV": 0.4}, "shares_at_the_fermi_level_percent": {"Pt 5d": 47, "Pd 4d": 39, "Ba 5d": 3, "the rest": 11}, "states_at_the_fermi_level_per_eV_per_atom_of_its_element": {"Ba 5d": 0.12, "Pd 4d": 0.61, "Pt 5d": 0.75}}, "ground_state": {"method": "r²SCAN", "program": "our DFT code", "energy_above_hull_meV_per_atom": 1, "magnetic_order": "none"}, "notes_on_the_results": {"notes": ["Within 1.5 eV of the Fermi level the density of states, per eV and atom and averaged over about 0.1 eV, is highest (2.90) at −1.45 eV. Within 1.5 eV of the Fermi level it is lowest (0.22) at the upper end of that range."]}, "run_times": {"this_property": ["Our DFT code, r²SCAN single point with density of states, 2 runs (12 atoms, 224 k-points, 1,260-point k-mesh for the density of states): 31 to 33 s each on 16 vCPUs (AMD EPYC).", "Of these, the runs added for the analysis of the shells (methods run: r²SCAN) used 8.3 vCPU-minutes.", "Of these, the runs added for the analysis of the Fermi level (methods run: r²SCAN) used 8.8 vCPU-minutes.", "A calculation may also rest on runs that weren't added for it."]}}